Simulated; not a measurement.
{"formula": "Na3Sn2ClF6", "space_group": "R-3c", "property": "infrared spectrum", "method": {"name": "r²SCAN, from the harmonic vibrations at Γ and the Born charges", "program": "dft", "known_error": "In our tests of r²SCAN on 200 measured infrared and Raman lines of 41 crystals, half of the frequencies were within 1.6% and nine in ten within 7%, soft ones worst, but no intensity was compared with a measurement."}, "notes": ["By symmetry, the optical modes are 5A1g + 11Eg, seen in Raman spectra alone; 6A2u + 12Eu, seen in infrared spectra alone; and 6A1u + 6A2g, seen in neither.", "Only a few kinds of bond are examined in naming a mode's motion, so it may also stretch others.", "The lines are at their harmonic, transverse frequencies. Stability away from Γ wasn't calculated. Intensities are areas, averaged over directions and for a mole of the formula as it's written. A relative one has the largest as 100, and is null where symmetry forbids the line. Brackets give the direction of the field that is absorbed. Only the main shares of the kinetic energy are given.", "The values leave out spin–orbit coupling.", "The remaining notes are on the crystal's structure and ground state.", "The gap of a halide in r²SCAN is typically 25 to 35% too narrow, by our tests."], "values": {"infrared_active_lines": 18, "strongest_line_cm-1": 406, "its_intensity_km_per_mol": 823, "total_intensity_km_per_mol": 2625, "highest_polar_longitudinal_frequency_cm-1": 509, "lines": [{"frequency_cm-1": 28, "symmetry": "Eu (⊥ c)", "relative_intensity": 0, "raman_active": false, "kinetic_energy": "Sn 56%, F 27%, Na 16%", "motion": "shifts SnF₃ groups"}, {"frequency_cm-1": 51, "symmetry": "A1u", "relative_intensity": null, "raman_active": false, "kinetic_energy": "Sn 59%, F 27%", "motion": "shifts SnF₃ groups"}, {"frequency_cm-1": 60, "symmetry": "Eg", "relative_intensity": null, "raman_active": true, "kinetic_energy": "Cl 73%, Sn 19%"}, {"frequency_cm-1": 61, "symmetry": "Eu (⊥ c)", "relative_intensity": 29, "raman_active": false, "kinetic_energy": "Cl 82%"}, {"frequency_cm-1": 69, "symmetry": "Eg", "relative_intensity": null, "raman_active": true, "kinetic_energy": "Sn 69%, Cl 16%", "motion": "shifts SnF₃ groups"}, {"frequency_cm-1": 72, "symmetry": "Eg", "relative_intensity": null, "raman_active": true, "kinetic_energy": "Sn 77%, F 15%", "motion": "shifts SnF₃ groups"}, {"frequency_cm-1": 102, "symmetry": "A2g", "relative_intensity": null, "raman_active": false, "kinetic_energy": "Sn 76%, F 20%", "motion": "shifts SnF₃ groups"}, {"frequency_cm-1": 106, "symmetry": "A1g", "relative_intensity": null, "raman_active": true, "kinetic_energy": "Sn 77%, F 20%", "motion": "shifts SnF₃ groups"}, {"frequency_cm-1": 118, "symmetry": "Eu (⊥ c)", "relative_intensity": 3, "raman_active": false, "kinetic_energy": "F 61%, Sn 26%", "motion": "turns SnF₃ groups"}, {"frequency_cm-1": 121, "symmetry": "Eu (⊥ c)", "relative_intensity": 4, "raman_active": false, "kinetic_energy": "F 53%, Sn 28%", "motion": "turns SnF₃ groups"}, {"frequency_cm-1": 125, "symmetry": "A2g", "relative_intensity": null, "raman_active": false, "kinetic_energy": "Cl 66%, Na 19%"}, {"frequency_cm-1": 131, "symmetry": "A2u (∥ c)", "relative_intensity": 0, "raman_active": false, "kinetic_energy": "F 60%, Cl 22%, Na 17%", "motion": "turns SnF₃ groups"}, {"frequency_cm-1": 137, "symmetry": "Eg", "relative_intensity": null, "raman_active": true, "kinetic_energy": "F 92%", "motion": "turns SnF₃ groups"}, {"frequency_cm-1": 137, "symmetry": "A1u", "relative_intensity": null, "raman_active": false, "kinetic_energy": "F 54%, Na 46%"}, {"frequency_cm-1": 140, "symmetry": "A2u (∥ c)", "relative_intensity": 3, "raman_active": false, "kinetic_energy": "Cl 54%, Na 36%"}, {"frequency_cm-1": 140, "symmetry": "Eg", "relative_intensity": null, "raman_active": true, "kinetic_energy": "F 86%", "motion": "turns SnF₃ groups"}, {"frequency_cm-1": 165, "symmetry": "A2g", "relative_intensity": null, "raman_active": false, "kinetic_energy": "F 61%, Na 39%", "motion": "turns SnF₃ groups"}, {"frequency_cm-1": 171, "symmetry": "Eu (⊥ c)", "relative_intensity": 5, "raman_active": false, "kinetic_energy": "Na 59%, F 35%"}, {"frequency_cm-1": 172, "symmetry": "A1g", "relative_intensity": null, "raman_active": true, "kinetic_energy": "F 66%, Na 34%", "motion": "turns SnF₃ groups"}, {"frequency_cm-1": 173, "symmetry": "Eu (⊥ c)", "relative_intensity": 9, "raman_active": false, "kinetic_energy": "Na 57%, F 35%"}, {"frequency_cm-1": 187, "symmetry": "A1g", "relative_intensity": null, "raman_active": true, "kinetic_energy": "Na 61%, F 37%"}, {"frequency_cm-1": 194, "symmetry": "A2u (∥ c)", "relative_intensity": 28, "raman_active": false, "kinetic_energy": "Na 57%, F 33%"}, {"frequency_cm-1": 196, "symmetry": "Eg", "relative_intensity": null, "raman_active": true, "kinetic_energy": "Na 91%"}, {"frequency_cm-1": 196, "symmetry": "Eg", "relative_intensity": null, "raman_active": true, "kinetic_energy": "Na 91%"}, {"frequency_cm-1": 197, "symmetry": "A1u", "relative_intensity": null, "raman_active": false, "kinetic_energy": "Na 55%, F 45%"}, {"frequency_cm-1": 209, "symmetry": "A2g", "relative_intensity": null, "raman_active": false, "kinetic_energy": "Na 39%, Cl 30%, F 29%"}, {"frequency_cm-1": 224, "symmetry": "A2u (∥ c)", "relative_intensity": 12, "raman_active": false, "kinetic_energy": "Na 72%, Sn 15%"}, {"frequency_cm-1": 227, "symmetry": "Eu (⊥ c)", "relative_intensity": 4, "raman_active": false, "kinetic_energy": "Na 64%, F 34%"}, {"frequency_cm-1": 228, "symmetry": "Eu (⊥ c)", "relative_intensity": 13, "raman_active": false, "kinetic_energy": "Na 64%, F 34%"}, {"frequency_cm-1": 232, "symmetry": "A1u", "relative_intensity": null, "raman_active": false, "kinetic_energy": "Na 61%, Sn 28%"}, {"frequency_cm-1": 253, "symmetry": "A2u (∥ c)", "relative_intensity": 22, "raman_active": false, "kinetic_energy": "F 77%, Sn 15%", "motion": "bends SnF₃ groups"}, {"frequency_cm-1": 259, "symmetry": "Eg", "relative_intensity": null, "raman_active": true, "kinetic_energy": "F 94%", "motion": "bends SnF₃ groups"}, {"frequency_cm-1": 260, "symmetry": "Eg", "relative_intensity": null, "raman_active": true, "kinetic_energy": "F 94%", "motion": "bends SnF₃ groups"}, {"frequency_cm-1": 262, "symmetry": "Eu (⊥ c)", "relative_intensity": 13, "raman_active": false, "kinetic_energy": "F 49%, Na 48%"}, {"frequency_cm-1": 262, "symmetry": "Eu (⊥ c)", "relative_intensity": 15, "raman_active": false, "kinetic_energy": "F 50%, Na 47%"}, {"frequency_cm-1": 278, "symmetry": "A1g", "relative_intensity": null, "raman_active": true, "kinetic_energy": "F 90%", "motion": "bends SnF₃ groups"}, {"frequency_cm-1": 280, "symmetry": "A2g", "relative_intensity": null, "raman_active": false, "kinetic_energy": "F 90%", "motion": "bends SnF₃ groups"}, {"frequency_cm-1": 298, "symmetry": "A1u", "relative_intensity": null, "raman_active": false, "kinetic_energy": "F 80%, Na 19%", "motion": "bends SnF₃ groups"}, {"frequency_cm-1": 391, "symmetry": "Eg", "relative_intensity": null, "raman_active": true, "kinetic_energy": "F 92%", "motion": "stretches Sn–F antisymmetrically"}, {"frequency_cm-1": 393, "symmetry": "Eg", "relative_intensity": null, "raman_active": true, "kinetic_energy": "F 92%", "motion": "stretches Sn–F antisymmetrically"}, {"frequency_cm-1": 406, "symmetry": "Eu (⊥ c)", "relative_intensity": 100, "raman_active": false, "kinetic_energy": "F 92%", "motion": "stretches Sn–F antisymmetrically"}, {"frequency_cm-1": 408, "symmetry": "Eu (⊥ c)", "relative_intensity": 0, "raman_active": false, "kinetic_energy": "F 92%", "motion": "stretches Sn–F antisymmetrically"}, {"frequency_cm-1": 440, "symmetry": "A2u (∥ c)", "relative_intensity": 58, "raman_active": false, "kinetic_energy": "F 90%", "motion": "stretches Sn–F symmetrically"}, {"frequency_cm-1": 499, "symmetry": "A1g", "relative_intensity": null, "raman_active": true, "kinetic_energy": "F 87%", "motion": "stretches Sn–F symmetrically"}, {"frequency_cm-1": 503, "symmetry": "A1u", "relative_intensity": null, "raman_active": false, "kinetic_energy": "F 83%", "motion": "stretches Sn–F symmetrically"}, {"frequency_cm-1": 505, "symmetry": "A2g", "relative_intensity": null, "raman_active": false, "kinetic_energy": "F 86%", "motion": "stretches Sn–F symmetrically"}]}, "structure": {"cell": {"a": 5.722, "c": 42.993}, "sites": [["Na", "6b", 0, 0, 0], ["Na", "12c", 0, 0, 0.1844], ["Sn", "12c", 0, 0, 0.1081], ["Cl", "6a", 0, 0, 0.25], ["F", "36f", 0.0434, 0.418, 0.3069]], "relaxed_in": "r²SCAN", "starting_structure": "a calculated one from the Materials Cloud three-dimensional crystals database, as copied in the data set Massive Atomic Diversity"}, "ground_state": {"method": "r²SCAN", "program": "dft", "energy_above_hull_meV_per_atom": 0, "magnetic_order": "none"}, "notes_on_the_results": {"notes": ["The Born charges, as means over directions and each element's atoms, are 1.14 for Na, 2.54 for Sn, −1.57 for Cl and −1.15 for F. A line's dipole needn't follow from the mean Born charges, since their principal values run from −1.95 to −0.82 for Cl and from −2.00 to −0.64 for F."]}, "run_times": {"this_property": ["r²SCAN DFPT Γ-point phonons, permittivity and Born charges with their ground state (24 atoms, 32 k-points, further k-points of its own for the field's response): 70 s on 16 vCPUs (AMD EPYC)."]}}